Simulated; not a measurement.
{"formula": "SnGeTe2", "space_group": "Pm", "property": "core-level shift in X-ray photoemission", "of": {"line": "Ge 3d", "reference": "germanium, in space group 227"}, "method": {"name": "r²SCAN without spin–orbit coupling, with a core electron taken out of one atom in a supercell of 32 atoms, and the valence electrons relaxed (ΔSCF). Our own script subtracts the reference crystal's result", "program": "VASP 6.6.1, with our DFT code and pydefect 0.10.1 for a charged supercell's images", "known_error": "In our tests on 31 lines of mostly covalent crystals with a gap and no oxygen or halogen, it missed the measured shifts by 0.3 eV on average, usually too high, and by about 0.9 in diamond, AlN and ZnS, while in ionic oxides most shifts were about 1 eV too high."}, "notes": ["The hole leaves the supercell charged. The screening part includes a correction of +0.06 eV for its periodic images, with the electrons' permittivity of 32.7 to 38.9 that our DFT code gives in r²SCAN.", "Counted from the valence band's top, as the known error's measurements of such crystals are too, a shift tells as much of that top as of the atom's charge. Counted from the Fermi level, as most spectra are, the line would lie higher by up to that top's real distance from the conduction band. The top is r²SCAN's, whose error differs between kinds of state, so a small shift between two crystals with unlike tops may be the functional's.", "If the valence band's top is mainly of the p states of Te, spin–orbit coupling would raise it, and the shift with it, by tenths of an eV.", "The reference is counted from its valence band's top, so the shift is higher than it would be from its Fermi level, by up to its gap. The reference's hole is corrected for its periodic images, and that is subtracted with it.", "A positive shift is a higher binding energy than the reference's. The initial-state part is from the level's depth in the ground state, and the screening part is positive where the hole is screened less well than in the reference. Satellites, vibrations and surfaces are left out.", "The level's depth is from the crystal's own cell, and the screening part from two runs of the supercell with the same settings, with the hole and without. There the hole's atom is a species of its own, and the others may have softer PAW files.", "The reference was calculated at its measured structure.", "The remaining notes are on the crystal's structure and ground state.", "With spin–orbit coupling a gap in r²SCAN+rVV10 is usually too narrow, so it needn't be nearer the real one than the gap without."], "caution": "The crystal's structure or ground state is in some doubt; see the notes after the results.", "structure": {"cell": {"a": 4.478, "b": 4.32, "c": 6.234, "beta": 92.43}, "sites": [["Sn", "1a", 0, 0, 0], ["Ge", "1b", 0.4589, 0.5, 0.5198], ["Te", "1a", 0.0429, 0, 0.4858], ["Te", "1b", 0.5253, 0.5, 0.9706]], "relaxed_in": "r²SCAN+rVV10", "starting_structure": "an ordered model of a disordered alloy, made by putting other elements into a structure from the Materials Project or the Crystallography Open Database and relaxing it with the learned potential PET-OMat"}, "values": {"binding_energy_from_the_valence_band_top_eV": 30.16, "binding_energy_shift_eV": 0.8, "initial_state_part_eV": 0.85, "screening_part_eV": -0.05, "counted_from": "the valence band's top", "reference_counted_from": "the valence band's top"}, "ground_state": {"method": "r²SCAN+rVV10", "program": "our DFT code", "energy_above_hull_meV_per_atom": 34, "magnetic_order": "none"}, "notes_on_the_results": {"notes": ["The remaining notes are on the crystal's structure and ground state.", "In r²SCAN+rVV10, a gap as narrow as this crystal's is often half the real one, or less."]}, "run_times": {"this_property": ["Our DFT code, r²SCAN DFPT permittivity and Born charges with their ground state (4 atoms, 280 k-points, 1,404-point k-mesh for the density and further k-points of its own for the field's response): 3.2 min on 16 vCPUs (AMD EPYC).", "Our DFT code, r²SCAN DFPT permittivity and Born charges with their ground state (2 atoms, 9×9×9 k-mesh, 9×9×9 k-mesh for the density and further k-points of its own for the field's response): 6 s on 4 vCPUs (AMD EPYC).", "pydefect, image-charge correction, 2 runs: 2 to 3 s each on 4 vCPUs.", "Its runs, timed or not, include those on its reference."]}}